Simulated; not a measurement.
{"formula": "Ca4ZnTa3N8", "space_group": "R-3m", "property": "electric field gradients and quadrupole couplings", "method": {"name": "r²SCAN", "program": "dft", "known_error": "In our tests on 74 crystals, 83 quadrupole couplings of various elements lay typically 10% from the measured ones, and within 25% four times in five, though small ones can be far off."}, "notes": ["The gradients are for atoms at rest. Vzz is the tensor's principal value of largest size. A coupling is the size of eQVzz/h, for the isotope's tabulated quadrupole moment Q (Stone, IAEA, INDC(NDS)-0833, 2021). A site's number counts its element's sites in the structure's order.", "Spin–orbit coupling is left out, which can move the gradients at and beside Ta. In our tests it moved some heavy elements' by next to nothing, and Bi's in Bi₂Se₃ by over half."], "caution": "Some of these results are doubtful; see the notes after them.", "structure": {"cell": {"a": 6.383, "c": 16.469}, "sites": [["Ca", "3a", 0, 0, 0], ["Ca", "9e", 0.5, 0, 0], ["Zn", "3b", 0, 0, 0.5], ["Ta", "9d", 0.5, 0, 0.5], ["N", "6c", 0, 0, 0.2376], ["N", "18h", 0.1579, 0.8421, 0.097]], "relaxed_in": "r²SCAN", "starting_structure": "a calculated one from the Alexandria database"}, "values": {"sites": {"Ca1": {"Vzz_1e21_V_per_m2": -3.52, "asymmetry": 0.0, "isotope": "43Ca", "quadrupole_coupling_size_MHz": 3.48, "highest_NQR_line_MHz": 0.745}, "Ca2": {"Vzz_1e21_V_per_m2": -2.7, "asymmetry": 0.19, "isotope": "43Ca", "quadrupole_coupling_size_MHz": 2.66, "highest_NQR_line_MHz": 0.569}, "Zn": {"Vzz_1e21_V_per_m2": 1.21, "asymmetry": 0.0, "isotope": "67Zn", "quadrupole_coupling_size_MHz": 3.55, "highest_NQR_line_MHz": 1.07}, "Ta": {"Vzz_1e21_V_per_m2": 14.3, "asymmetry": 0.14, "isotope": "181Ta", "quadrupole_coupling_size_MHz": 1093, "highest_NQR_line_MHz": 234}, "N1": {"Vzz_1e21_V_per_m2": -0.77, "asymmetry": 0.0, "Vzz_axis": "along c", "isotope": "14N", "quadrupole_coupling_size_MHz": 0.382, "highest_NQR_line_MHz": 0.286}, "N2": {"Vzz_1e21_V_per_m2": -0.38, "asymmetry": 0.79, "Vzz_axis": "at 50° to its shortest bond (to Ta)", "isotope": "14N", "quadrupole_coupling_size_MHz": 0.19, "highest_NQR_line_MHz": 0.18}}}, "ground_state": {"method": "r²SCAN", "program": "dft", "energy_above_hull_meV_per_atom": 72, "magnetic_order": "none"}, "notes_on_the_results": {"notes": ["By Löwdin's projections, N1's p orbital along the axis of Vzz holds 1.44 electrons, and the two across it 1.42 each on average; N2's p orbital along the axis of Vzz holds 1.44 electrons, and the two across it 1.45 each on average. These counts move charge from anions to cations, so they compare only between sites with like neighbours, and to about 0.03 electron. In our tests an imbalance of under 0.2 electron followed the gradient poorly.", "At Ca1, Ca2, Zn and Ta, a coarser mesh of k-points may change the gradient by up to a quarter, or by 0.04 × 10²¹ V/m² where it is small."]}, "run_times": {"this_property": ["r²SCAN single point with electric field gradients (16 atoms, 1,024 k-points): 8 s on 16 vCPUs (AMD EPYC).", "r²SCAN single point with electric field gradients (16 atoms, 448 k-points): 29 s on 4 vCPUs (Intel Xeon).", "r²SCAN single point (16 atoms, 11×11×11 k-mesh): 12 s on 16 vCPUs (AMD EPYC).", "Together these used 7.3 vCPU-minutes."]}}